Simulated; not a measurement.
{"material": "amorphous Ga₀.₇Zr₀.₃O₁.₆₅ on 4H-SiC", "family": "amorphous insulators on GaN and silicon carbide", "design": {"channel": "4H-SiC", "host": "Ga", "guest": "Zr", "share": 0.3, "nitrogen": 0}, "what": "band alignment of amorphous Ga₀.₇Zr₀.₃O₁.₆₅ on 4H-SiC(0001)", "method": "The line-up is the mean of 10 stacks in r²SCAN, and the insulator's edges are the median of 6 vibrating cells in dielectric-dependent PBE0. All were quenched with the learned potential PET-MAD. The channel's edges are HSE06's, with spin–orbit coupling. The code is our DFT code, but for the channel's lattice and spin–orbit shift and the permittivity, which are VASP's. The interfaces are abrupt, with no interlayer. A stack has a gap if r²SCAN gives it over 0.3 eV at its one k-point. The others are averaged in, and the barriers are unsound if they are the majority. The optical permittivity is from r²SCAN in VASP.", "check_against_measurements": {"summary": "Barriers for holes were compared with 18 photoemission values from three groups, mostly of simple oxides on GaN. A change of insulator within one group's values was 0.63 eV off, against 1.03 eV for predicting no change, but among the metal oxides alone it was hardly better than predicting no change. Barriers for electrons failed the same check (1.6 eV off, no better than no change), and oxynitrides, the interface's own dipole and the other properties are unchecked.", "properties": {"barrier for holes": {"bar": "missed, with an error in a change of 0.63 eV, where 0.5 was allowed and predicting no change gives 1.03", "least_change_taken_as_resolved": "0.65 eV"}}, "failed": {"barrier for electrons": "an error in a change of 1.63 eV, against a bar of 0.50 and 1.60 for predicting no change"}}, "known_limit": "Against 12 measured cases on GaN and SiC, ten of this method's conduction edges were within about 0.8 eV, as often high as low. MgO's was about 3 eV too low, and that of an oxide of Al and Ti 1.5 eV too high. So a change in the barrier for electrons between insulators was no better than predicting none.", "caveats": ["By our own rule, a cell is partly crystallised if its cations' strongest Bragg peak is over half a perfect crystal's. Glassy ones have 0.15 to 0.4 of it, and some lie between.", "The hybrid's gaps of these glasses can miss those of real films by about 2 eV either way. Silica's is 9.9 eV against a measured 8.9 (Afanas'ev and Stesmans, 2000), and MgO's barriers on GaN are 2.3 eV for holes and 0.1 for electrons, against a measured 1.2 and 2.8 (Supardan and colleagues, 2019)."], "percent_of_stacks_with_a_gap": 100.0, "channel_gap_ev": 3.137, "values": {"electron_barrier_ev": -0.162, "hole_barrier_ev": 2.327, "insulator_gap_ev": 5.302, "density_g_cm3": 5.036, "optical_permittivity": 3.7}, "standard_errors_of_sampling": {"electron_barrier_ev": 0.119, "hole_barrier_ev": 0.113, "insulator_gap_ev": 0.097, "density_g_cm3": 0.093, "optical_permittivity": 0.071}, "partly_crystallised_but_counted_with_the_rest": {"stacks": "0 of 10", "cells_of_the_glass": "0 of 6"}, "definitions": "The barrier for holes is the channel's valence edge less the insulator's, and that for electrons is the insulator's conduction edge less the channel's. By our own rule, the glass's valence edge passes over one filled level for every 20 anions, which in oxides usually puts it 0.2 to 0.7 eV under the highest, and with nitrogen can put it further. Its conduction edge passes over up to as many empty levels that are spread over fewer than ten atoms.", "run_times": ["r²SCAN and HSE06 on the channel's crystal in our DFT code (8 atoms): 8 s on 16 vCPUs (Intel Xeon).", "melt, quench and vibrations of the glass with PET-MAD, 6 runs (114 atoms): 2,698 to 2,878 s each on 4 vCPUs (AMD EPYC).", "r²SCAN relaxation of the glass in our DFT code, 6 runs (114 atoms): 90 to 799 s each on 16 vCPUs (AMD EPYC, Intel Xeon).", "levels of the glass in our DFT code, once with HSE06 and twice with dielectric-dependent PBE0, 6 runs (114 atoms): 331 to 737 s each on 16 vCPUs (AMD EPYC, Intel Xeon).", "melt and quench of the insulator on the channel with PET-MAD, 10 runs (286 atoms): 660 to 1,537 s each on 16 vCPUs (AMD EPYC, Intel Xeon).", "r²SCAN relaxation of the stack in our DFT code, 10 runs (382 atoms): 188 to 759 s each on 16 vCPUs (AMD EPYC, Intel Xeon)."]}